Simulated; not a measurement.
{"formula": "C19H18O3", "space_group": "Cc", "property": "Bader charges", "method": {"name": "r²SCAN+rVV10, with Bader's analysis of the density", "program": "our DFT code", "known_error": "In our tests on over 100 crystals, our DFT code's and VASP's mean charges of an element differed by 0.01 e in the median, and by about 0.3 e at most, in perchlorates, where our DFT code's match a calculation with all the electrons."}, "notes": ["Sites are numbered by element in the order of the structure's list, and are given only where an element's atoms differ by 0.05 e or more.", "A Bader charge is not an oxidation state: in a salt it's usually smaller, and in an alloy it also counts how the atoms share the space.", "Our own script averages the atoms' charges, and gives any maximum of the density on a bond between two like atoms of a non-metal or metalloid to those atoms.", "The remaining notes are on the crystal's structure and ground state.", "In a crystal of molecules, the gap in r²SCAN+rVV10 was typically 35 to 45% narrower than by G₀W₀ in our tests."], "values": {"mean_charges_e": {"C": 0.13, "H": 0.06, "O": -1.16}, "charges_of_unlike_sites_e": {"C1": 0.45, "C2": 0.5, "C3": -0.04, "C4": 0.49, "C5": -0.04, "C6": 0.43, "C7": -0.03, "C8": -0.02, "C9": -0.04, "C10": 0.51, "C11": -0.03, "C12": -0.03, "C13": 0.0, "C14": -0.01, "C15": -0.04, "C16": 0.0, "C17": -0.02, "C18": -0.03, "C19": 0.46}, "mean_basin_volumes_Å3": {"C": 10.1, "H": 6.5, "O": 14.2}}, "structure": {"cell": {"a": 8.652, "b": 21.72, "c": 7.976, "beta": 107.29}, "sites": [["C", "4a", 0, 0.0119, 0], ["C", "4a", 0.0248, 0.0864, 0.6344], ["C", "4a", 0.0359, 0.3224, 0.6378], ["C", "4a", 0.0381, 0.4332, 0.6664], ["C", "4a", 0.049, 0.1838, 0.7839], ["C", "4a", 0.0526, 0.4581, 0.1929], ["C", "4a", 0.1027, 0.3782, 0.6197], ["C", "4a", 0.1141, 0.1273, 0.7617], ["C", "4a", 0.1092, 0.1837, 0.2906], ["C", "4a", 0.1749, 0.2389, 0.2488], ["C", "4a", 0.1875, 0.1289, 0.2897], ["C", "4a", 0.3067, 0.3404, 0.055], ["C", "4a", 0.3218, 0.2396, 0.2107], ["C", "4a", 0.3308, 0.1262, 0.24], ["C", "4a", 0.3705, 0.3972, 0.0303], ["C", "4a", 0.3936, 0.2989, 0.1812], ["C", "4a", 0.3984, 0.1823, 0.1995], ["C", "4a", 0.404, 0.069, 0.2253], ["C", "4a", 0.4285, 0.2072, 0.7073], ["H", "4a", -0.0014, 0.1846, 0.3279], ["H", "4a", 0.0756, 0.0523, 0.0076], ["H", "4a", 0.0531, 0.459, 0.3301], ["H", "4a", 0.0879, 0.2809, 0.6015], ["H", "4a", 0.1184, 0.2146, 0.8858], ["H", "4a", 0.131, 0.4215, 0.173], ["H", "4a", 0.1384, 0.0866, 0.3253], ["H", "4a", 0.2064, 0.3809, 0.5699], ["H", "4a", 0.1857, 0.3286, 0.9746], ["H", "4a", 0.2331, 0.1136, 0.8443], ["H", "4a", 0.2989, 0.4282, 0.9315], ["H", "4a", 0.3491, 0.0276, 0.2573], ["H", "4a", 0.391, 0.4762, 0.536], ["H", "4a", 0.387, 0.2234, 0.8164], ["H", "4a", 0.3885, 0.1599, 0.6769], ["H", "4a", 0.3773, 0.236, 0.5916], ["H", "4a", 0.4289, 0.0491, 0.6079], ["H", "4a", 0.4644, 0.494, 0.8659], ["O", "4a", 0.0961, 0.0316, 0.6208], ["O", "4a", 0.1006, 0.294, 0.2517], ["O", "4a", 0.1174, 0.4858, 0.6485]], "relaxed_in": "r²SCAN+rVV10", "starting_structure": "a measured one from the Crystallography Open Database"}, "ground_state": {"method": "r²SCAN+rVV10", "program": "our DFT code", "energy_above_hull_meV_per_atom": 199, "magnetic_order": "none"}, "notes_on_the_results": {"notes": ["The basins leave out 2% of the cell, where the density is under 0.001 electrons per bohr³."]}, "run_times": {"this_property": ["Our DFT code, r²SCAN+rVV10 single point with Bader charges (80 atoms, 60 k-points): 94 s on 16 vCPUs (Intel Xeon)."]}}